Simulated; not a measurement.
{"formula": "Fr5KH6", "space_group": "C2/m", "property": "spin–orbit splittings at the band edges", "method": {"name": "r²SCAN with spin–orbit coupling", "program": "dft", "known_error": "In our tests on 11 semiconductors with no atom heavier than tellurium, r²SCAN's split-off energies were typically 5% under the measured ones (in Carrier and Wei, arXiv:cond-mat/0403409), while its gaps are usually too narrow, and its spin splittings have had only one test against measurement (Sakano et al., arXiv:1205.3005)."}, "notes": ["The bands, and so the gap, were made self-consistent with spin–orbit coupling, with no atom moved.", "The crystal has an inversion, which with time reversal keeps every level twofold, so no band's spins are split.", "Coordinates of k are in the reciprocal axes of the conventional cell.", "The remaining notes are on the crystal's structure and ground state.", "Nearly all the compounds of Fr from which the hull is built are copies of like elements' compounds, so a missing competing phase is likelier than usual.", "The gap in r²SCAN+rVV10 is typically 20 to 30% too narrow, by our tests."], "values": {"r²SCAN_gap_without_the_coupling_eV": 2.35, "r²SCAN_gap_with_the_coupling_eV": 2.33, "valence_top_at": "zone-boundary point k = (0, 1, 0)", "conduction_bottom_at": "Γ", "valence_spin_splitting_meV": 0, "valence_spin_splitting_coefficient_α_eV_Å": 0, "conduction_spin_splitting_meV": 0, "conduction_spin_splitting_coefficient_α_eV_Å": 0}, "structure": {"cell": {"a": 7.706, "b": 13.326, "c": 7.683, "beta": 109.56}, "sites": [["Fr", "2a", 0, 0, 0], ["Fr", "4g", 0, 0.3301, 0], ["Fr", "4h", 0, 0.1664, 0.5], ["K", "2d", 0, 0.5, 0.5], ["H", "4i", 0.2709, 0, 0.7418], ["H", "8j", 0.2327, 0.3455, 0.7354]], "relaxed_in": "r²SCAN+rVV10", "starting_structure": "a guess, made by putting other elements into another crystal's structure, with its cell estimated from like compounds, by learned potentials and a fit to DFT's volumes"}, "ground_state": {"method": "r²SCAN+rVV10", "program": "dft", "energy_above_hull_meV_per_atom": 13, "magnetic_order": "none"}, "notes_on_the_results": {"notes": ["Without the coupling, neither edge is a threefold level that lies clear of the other bands, so no split-off energy is given."]}, "run_times": {"this_property": ["r²SCAN single point, 2 runs (12 atoms): 20 s (3×3×3 k-mesh) and 58 s (5×5×5 k-mesh) on 4 vCPUs (Intel Xeon).", "r²SCAN single point with band energies (12 atoms, 3×3×3 k-mesh, bands at 72 k-points): 11 s on 16 vCPUs (Intel Xeon).", "r²SCAN single point with band energies (12 atoms, 3×3×3 k-mesh, bands at 33 k-points): 55 s on 4 vCPUs (Intel Xeon).", "r²SCAN+SOC single point with band energies (12 atoms, 3×3×3 k-mesh, with a search for the band edges over many further k-points): 6.5 min on 16 vCPUs (Intel Xeon).", "Together these used 1.9 vCPU-hours."]}}